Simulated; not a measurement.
{"formula": "Hf2Ge", "space_group": "P-62m", "property": "plasma frequency and Fermi velocity", "method": {"name": "r²SCAN", "program": "The DFT code and BoltzTraP2 26.3.1", "known_error": "In our tests on 28 metals, its plasma frequencies missed the measured ones by 13% in the median and were mostly too high, most of all in the magnets Fe and FeSn, at 1.7 and 2.6 times the measured."}, "notes": ["BoltzTraP2 interpolated the bands from 120 irreducible k-points. The sums over the Fermi surface are at 300 K, without spin–orbit coupling. The plasma frequency is Drude's, unscreened. All electrons are taken to have one mean free path λ, which isn't calculated. Correlations that make electrons heavier are left out."], "caution": "The crystal's structure or ground state is in some doubt; see the notes after the results.", "structure": {"cell": {"a": 7.338, "c": 3.747}, "sites": [["Hf", "3f", 0.4046, 0, 0], ["Hf", "3g", 0.7439, 0, 0.5], ["Ge", "1a", 0, 0, 0], ["Ge", "2d", "1/3", "2/3", 0.5]], "relaxed_in": "r²SCAN", "starting_structure": "a calculated one from the Alexandria database"}, "values": {"plasma_frequency_eV": 3.01, "rms_fermi_velocity_1e5_m_per_s": 4.48, "resistivity_times_mean_free_path_1e-16_ohm_m2": 24.7, "lowest_plasma_frequency_eV": 1.91, "highest_plasma_frequency_eV": 4.45, "resistivity_times_mean_free_path_along_best_axis_1e-16_ohm_m2": 11.0, "resistivity_times_mean_free_path_along_worst_axis_1e-16_ohm_m2": 64.3}, "ground_state": {"method": "r²SCAN", "program": "dft", "energy_above_hull_meV_per_atom": 45, "magnetic_order": "none"}, "notes_on_the_results": {"notes": ["The plasma frequency is 1.91 eV in the ab plane and 4.45 along c, with a root mean square of 3.01. On their own k-mesh, these sums have 0.33 states per eV and atom at the Fermi level.", "The resistivity times λ is 64.3 × 10⁻¹⁶ Ω m² in the ab plane and 11.0 along c, with a harmonic mean of 24.7.", "The remaining notes are on the crystal's structure and ground state.", "The crystal lies 45 meV per atom above another structure of this formula, one from the Materials Project in space group I4/mcm."]}, "run_times": {"this_property": ["r²SCAN single point with band energies, 2 runs (9 atoms, 297 k-points): 34 s (bands at 56 k-points) and 49 s (bands at 120 k-points) on 4 vCPUs (AMD EPYC).", "r²SCAN single point with band energies (9 atoms, 297 k-points, bands at 320 k-points): 34 s on 16 vCPUs (AMD EPYC).", "BoltzTraP2, band interpolation and Boltzmann transport, 2 runs (9 atoms, 5 bands): 3 s (56 irreducible k-points) and 3 s (120 irreducible k-points) on 4 vCPUs (Intel Xeon).", "Together these used 15 vCPU-minutes."]}}